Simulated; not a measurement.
{"formula": "Sr4Fe3ReO12", "space_group": "Im-3m", "property": "Bader charges", "method": {"name": "r²SCAN+U (U = 2.5 eV on Fe), with Bader's analysis of the density", "program": "our DFT code", "known_error": "In our tests on over 100 crystals, our DFT code's and VASP's mean charges of an element differed by 0.01 e in the median, and by about 0.3 e at most, in perchlorates, where our DFT code's match a calculation with all the electrons."}, "notes": ["Sites are numbered by element in the order of the structure's list, and are given only where an element's atoms differ by 0.05 e or more.", "A Bader charge is not an oxidation state: in a salt it's usually smaller, and in an alloy it also counts how the atoms share the space.", "Our own script averages the atoms' charges, and gives any maximum of the density on a bond between two like atoms of a non-metal or metalloid to those atoms.", "The values leave out spin–orbit coupling.", "The remaining notes are on the crystal's structure and ground state.", "In our tests on oxides, the gap in r²SCAN with a U missed measured ones by 0.5 eV on average, and was about as often too wide as too narrow.", "With spin–orbit coupling a gap in r²SCAN+U is usually too narrow, so it needn't be nearer the real one than the gap without.", "r²SCAN+U can choose the wrong magnetic order, or give one to a crystal that really has none."], "caution": "The crystal's structure or ground state is in some doubt; see the notes after the results.", "structure": {"cell": {"a": 7.89}, "sites": [["Sr", "8c", 0.25, 0.25, 0.25], ["Fe", "6b", 0, 0.5, 0.5], ["Re", "2a", 0, 0, 0], ["O", "12d", 0.25, 0, 0.5], ["O", "12e", 0.2357, 0, 0]], "relaxed_in": "r²SCAN+U (U = 2.5 eV on Fe)", "starting_structure": "a calculated one from the Materials Project"}, "values": {"mean_charges_e": {"Sr": 1.64, "Fe": 1.91, "Re": 3.08, "O": -1.28}, "charges_of_unlike_sites_e": {"O1": -1.35, "O2": -1.21}, "mean_basin_volumes_Å3": {"Sr": 15.9, "Fe": 7.3, "Re": 8.2, "O": 12.6}}, "ground_state": {"method": "r²SCAN+U", "program": "our DFT code", "energy_above_hull_meV_per_atom": 13, "magnetic_order": "antiferromagnetic"}, "notes_on_the_results": {"notes": ["The remaining notes are on the crystal's structure and ground state.", "The ground state's band edges weren't searched for again with spin–orbit coupling, so its gap with that may be too wide."]}, "run_times": {"this_property": ["Our DFT code, r²SCAN+U single point with Bader charges (40 atoms, 5×5×5 k-mesh, spin-polarised): 28 s on 16 vCPUs (Intel Xeon)."]}}